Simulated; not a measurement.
{"formula": "ZrTi3In3", "space_group": "P6_3/m", "property": "orbital make-up of the electronic states", "method": {"name": "r²SCAN, with Löwdin's projections of the states", "program": "our DFT code", "known_error": "In our tests on 61 crystals, our DFT code and VASP agreed within 0.05 eV on a centre and 1 point on a share nine times in ten, but another choice of orbitals often changes a share by 10 to 60% of itself, and typically moves a centre by 0.1 eV, or by 0.3 for an early metal's d and 0.7 for a metal's p."}, "notes": ["Our DFT code projects the states on free atoms' orbitals, made orthogonal by Löwdin's method, and our own script averages over energy, so counts and shares are approximate.", "A shell's centre is the mean energy of the middle 80% of its filled states, over all its element's atoms, and its marks are the means around their 10% and 90% points. Its count includes its share of the bonds, so a formally empty shell has one too.", "Energies are from the Fermi level, and states are counted down to −17 eV. A shell may have gaps between its marks, so its centre is a mean and needn't be a level. Weight in a distant band can pull a mark far out, and the centre too.", "Densities of states are of both spins, and are converged to about 5%, except beside narrow peaks and in dips. Those at the Fermi level are averaged over about 0.1 eV, so beside a steep edge they take in its tail.", "The rest of the states lies in shells that aren't named, such as most elements' outer s, or in no orbital, as between the atoms. Most metals' empty p shells aren't projected on, so their neighbours' counts and shares take in part of that weight.", "These states are calculated without spin–orbit coupling, which would split In 5p.", "The remaining notes are on the crystal's structure and ground state.", "r²SCAN can give a metal moments that are too large, or that the real one lacks, and can choose the wrong order."], "caution": "The crystal's structure or ground state is in some doubt; see the notes after the results.", "structure": {"cell": {"a": 8.205, "c": 4.801}, "sites": [["Zr", "2c", "1/3", "2/3", 0.25], ["Ti", "6h", 0.0197, 0.2183, 0.25], ["In", "6h", 0.4497, 0.3707, 0.25]], "relaxed_in": "r²SCAN", "starting_structure": "a calculated one from the Alexandria database"}, "values": {"filled_shells": {"Zr 4d": {"electrons_per_atom": 3.2, "centre_eV": -1.76, "lower_mark_eV": -5.3, "upper_mark_eV": -0.3}, "Ti 3d": {"electrons_per_atom": 2.9, "centre_eV": -1.22, "lower_mark_eV": -3.1, "upper_mark_eV": -0.3}, "In 5s": {"electrons_per_atom": 1.1, "centre_eV": -6.14, "lower_mark_eV": -8.4, "upper_mark_eV": -2.8}, "In 5p": {"electrons_per_atom": 2.3, "centre_eV": -2.88, "lower_mark_eV": -6.6, "upper_mark_eV": -0.8}}, "states_at_the_fermi_level_per_eV_per_atom": 0.62, "mean_states_per_eV_per_atom_in_ranges_from_the_fermi_level": {"−1.5 to 0 eV": 0.89, "−0.3 to 0 eV": 0.65, "0 to 0.3 eV": 0.69, "0 to 1.5 eV": 0.93}, "shares_at_the_fermi_level_percent": {"Ti 3d": 60, "Zr 4d": 23, "In 5p": 12, "In 5s": 1, "the rest": 5}, "states_at_the_fermi_level_per_eV_per_atom_of_its_element": {"Zr 4d": 0.99, "Ti 3d": 0.87, "In 5s": 0.012, "In 5p": 0.18}}, "ground_state": {"method": "r²SCAN", "program": "our DFT code", "energy_above_hull_meV_per_atom": 93, "magnetic_order": "ferrimagnetic", "kind_of_order_is_decided_in_this_method": false}, "notes_on_the_results": {"notes": ["Within 1.5 eV of the Fermi level the density of states, per eV and atom and averaged over about 0.1 eV, is highest (1.23) at −0.70 eV. It stays above half of that from −1.38 to +0.03 eV. Within 1.5 eV of the Fermi level it is lowest (0.54) at −1.40 eV.", "The remaining notes are on the crystal's structure and ground state.", "The magnetic order is undecided, since the lowest states are too close to rank with confidence.", "In its magnetic order, a distortion shifts atoms by up to 0.02 Å, which is averaged out in the structure that is given."]}, "run_times": {"this_property": ["Our DFT code, r²SCAN single point with density of states (14 atoms, 200 k-points, 1,260-point k-mesh for the density of states, spin-polarised): 7.0 min on 16 vCPUs (Intel Xeon)."]}}